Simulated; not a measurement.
{"formula": "ScGa", "space_group": "I4_1/amd", "property": "plasma frequency and Fermi velocity", "method": {"name": "r²SCAN", "program": "The DFT code and BoltzTraP2 26.3.1", "known_error": "In our tests on 28 metals, its plasma frequencies missed the measured ones by 13% in the median and were mostly too high, most of all in the magnets Fe and FeSn, at 1.7 and 2.6 times the measured."}, "notes": ["BoltzTraP2 interpolated the bands from 302 irreducible k-points. The sums over the Fermi surface are at 300 K, without spin–orbit coupling. The plasma frequency is Drude's, unscreened. All electrons are taken to have one mean free path λ, which isn't calculated. Correlations that make electrons heavier are left out."], "structure": {"origin_choice": 2, "cell": {"a": 3.963, "c": 20.268}, "sites": [["Sc", "8e", 0, 0.25, 0.0691], ["Ga", "8e", 0, 0.25, 0.2101]], "relaxed_in": "r²SCAN", "starting_structure": "a calculated one from the Alexandria database"}, "values": {"plasma_frequency_eV": 3.06, "rms_fermi_velocity_1e5_m_per_s": 3.18, "resistivity_times_mean_free_path_1e-16_ohm_m2": 18.1, "lowest_plasma_frequency_eV": 2.29, "highest_plasma_frequency_eV": 3.38, "resistivity_times_mean_free_path_along_best_axis_1e-16_ohm_m2": 15.1, "resistivity_times_mean_free_path_along_worst_axis_1e-16_ohm_m2": 30.3}, "ground_state": {"method": "r²SCAN", "program": "dft", "energy_above_hull_meV_per_atom": 0, "magnetic_order": "none"}, "notes_on_the_results": {"notes": ["The plasma frequency is 3.38 eV in the ab plane and 2.29 along c, with a root mean square of 3.06. On their own k-mesh, these sums have 0.71 states per eV and atom at the Fermi level.", "The resistivity times λ is 15.1 × 10⁻¹⁶ Ω m² in the ab plane and 30.3 along c, with a harmonic mean of 18.1."]}, "run_times": {"this_property": ["r²SCAN single point with band energies (8 atoms, 288 k-points, bands at 65 k-points): 15 s on 4 vCPUs (Intel Xeon).", "r²SCAN single point with band energies, 4 runs (8 atoms, 288 k-points): from 7 s to 15 s (both of those: bands at 320 k-points) on 16 vCPUs, summing to 42 s.", "BoltzTraP2, band interpolation and Boltzmann transport, 3 runs (8 atoms, 10 bands): from 2 s (157 irreducible k-points) to 3 s (302 irreducible k-points) on 4 vCPUs (AMD EPYC), summing to 8 s.", "Together these used 13 vCPU-minutes."]}}